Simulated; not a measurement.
{"formula": "Cu", "space_group": "Fm-3m", "property": "dilute substitutional solute", "of": {"solute": "Mn"}, "method": {"name": "r²SCAN supercell, relaxed in a fixed cell and corrected for its strain", "program": "dft", "known_error": "In pure non-magnetic metals, plain r²SCAN missed 22 measured heats of solution by 0.13 eV on average and up to 0.5, 32 changes of volume by 0.6 Å³ and up to 3.8, with transition metals' the worst, and 18 bindings with a vacancy by 0.07 eV and up to 0.2, and all three heats at saturation were 0.3 to 0.7 eV too high."}, "notes": ["One atom of Mn took the place of one of Cu in a supercell of 64 atoms that repeats every 10.1 Å, and the atoms were relaxed in the fixed cell.", "No site between the atoms was calculated. Each relaxation kept its starting symmetry, so a lower form with less would have been missed. Zero-point motion and the entropy of vibrations are left out."], "caution": "The crystal's structure or ground state is in some doubt; see the notes after the results.", "structure": {"cell": {"a": 3.577}, "sites": [["Cu", "4a", 0, 0, 0]], "relaxed_in": "r²SCAN", "starting_structure": "a measured one from the Crystallography Open Database"}, "values": {"replaces": "Cu", "heat_of_solution_from_its_element_eV": 0.08, "heat_of_solution_at_saturation_eV": 0.26, "change_of_volume_Å3_per_solute_atom": 3.4, "solute_moment_μB": 3.9}, "ground_state": {"method": "r²SCAN", "program": "dft", "energy_above_hull_meV_per_atom": 0, "magnetic_order": "none"}, "notes_on_the_results": {"notes": ["Its heat of solution is 0.08 eV, counted from antiferromagnetic δ-Mn (space group Im-3m, lower in r²SCAN than its usual form). At saturation the heat is 0.26 eV, with a chemical potential, counted from the element at 0 K, of −0.18 eV for Mn, in equilibrium with solid MnCu₄ (structure by analogy). That heat depends on how stable solid MnCu₄ really is, for which only a predicted structure was used. The higher that is, the less dissolves.", "Relaxing moves the nearest atoms: 12 Cu by 0.03 Å outwards on average. By the cell's stress and the host's bulk modulus, each atom of Mn would swell the crystal by 3.4 Å³, or 30% of a mean atom's volume. The Mn has a moment of 3.88 μB. A real solute's may fluctuate or be screened, which this calculation can't show, and its size and heat depend on it. The cell has a net moment of 4.44 μB, along the solute's.", "The remaining notes are on the crystal's structure and ground state.", "Only estimates put some other structures of this formula higher, so one may still be lower. They rest partly on a stored DFT result in the DFT code's r²SCAN+rVV10, shifted by a fit to the scale of the DFT code's r²SCAN, and partly on structures that a learned potential relaxed, and DFT didn't."]}, "run_times": {"this_property": ["Choice of a supercell: 6 s on 16 vCPUs (AMD EPYC).", "r²SCAN single point, 3 runs (1 atom, 24×24×24 k-mesh): 4 to 5 s each on 4 vCPUs (AMD EPYC), summing to 14 s.", "r²SCAN single point, 2 runs (64 atoms, spin-polarised): 40 s (3×3×3 k-mesh) and 2.0 min (6×6×6 k-mesh) on 16 vCPUs (AMD EPYC).", "r²SCAN relaxation in a fixed cell, 3 runs (64 atoms, 3×3×3 k-mesh, 4 steps): from 21 s to 63 s (spin-polarised) on 16 vCPUs (AMD EPYC), summing to 1.9 min.", "Together these used 76 vCPU-minutes.", "Its runs, timed or not, include those on the perfect crystal, but not any shared ones behind its elements' energies and its competing phases."]}}